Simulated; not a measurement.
{"formula": "Ba2Pt6GaP", "space_group": "R-3m", "property": "Bader charges", "method": {"name": "r²SCAN, with Bader's analysis of the density", "program": "our DFT code", "known_error": "In our tests on over 100 crystals, our DFT code's and VASP's mean charges of an element differed by 0.01 e in the median, and by about 0.3 e at most, in perchlorates, where our DFT code's match a calculation with all the electrons."}, "notes": ["A Bader charge is not an oxidation state: in a salt it's usually smaller, and in an alloy it also counts how the atoms share the space.", "Our own script averages the atoms' charges, and gives any maximum of the density on a bond between two like atoms of a non-metal or metalloid to those atoms.", "Electrons between the atoms, as in an electride, count as an atom's unless the density has a maximum there.", "The values leave out spin–orbit coupling."], "values": {"mean_charges_e": {"Ba": 1.38, "Pt": -0.58, "Ga": 0.68, "P": 0.07}, "mean_basin_volumes_Å3": {"Ba": 25.0, "Pt": 22.4, "Ga": 13.3, "P": 13.2}}, "structure": {"cell": {"a": 6.523, "c": 17.174}, "sites": [["Ba", "6c", 0, 0, 0.2896], ["Pt", "18h", 0.139, 0.861, 0.1164], ["Ga", "3a", 0, 0, 0], ["P", "3b", 0, 0, 0.5]], "relaxed_in": "r²SCAN", "starting_structure": "a calculated one from the Alexandria database"}, "ground_state": {"method": "r²SCAN", "program": "our DFT code", "energy_above_hull_meV_per_atom": 19, "magnetic_order": "none"}, "run_times": {"this_property": ["Our DFT code, r²SCAN single point with Bader charges (10 atoms, 432 k-points): 33 s on 4 vCPUs (AMD EPYC)."]}}